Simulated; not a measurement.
{"formula": "CaIrZn", "space_group": "Imma", "property": "optical response and colour of a metal", "method": {"name": "r²SCAN", "program": "dft", "known_error": "In our tests on 21 metals, its reflectance near 633 nm missed the measured one by 4 percentage points in the median, but by 19 to 28 in copper, TiN and AuAl₂, and in an earlier test by 38 in VN."}, "notes": ["The spectrum is that of independent particles, without local fields or spin–orbit coupling. The free electrons' damping isn't calculated, but taken as 0.1 eV. The transitions between bands are smeared by 0.1 eV, and their lifetimes, which would smooth peaks and dips, are left out.", "A reflectance is a flat surface's at normal incidence, and the colour is that of its mirror reflection in daylight. They and ε are means over polarisations. The film is free-standing and has that mean ε, and the sunlight is AM1.5G. The sphere is far smaller than the wavelength, and a value for a range is a mean over photon energy. The dip is the lowest clear local minimum from 390 to 750 nm, and its place is only rough.", "The lowest plasmon is taken as the first energy at which ε₁ rises through zero with an ε₂ under 2, or under 5 if that zero is sharp. The strongest peak of energy loss can lie far higher. Over 8 eV ε₁ often grazes zero, so the plasmon can be many eV wide, and another zero could have counted. Its energy hasn't been tested against measurement."], "values": {"unscreened_plasma_energy_of_free_electrons_eV": 3.76, "least_unscreened_plasma_energy_over_polarisations_eV": 3.28, "polarisation_of_plasmon_and_onset": "along c", "lowest_plasmon_eV": 11.81, "interband_onset_eV": null, "reflectance_percent": {"450 nm": 47, "550 nm": 56, "633 nm": 57, "650 nm": 56}, "permittivity_at_633_nm": {"ε1": -5.5, "ε2": 17}, "dip_in_reflectance": {"wavelength_nm": 400, "reflectance_percent": 40}, "interband_ε2": {"0.5 eV": 73, "0.75 eV": 46, "1 eV": 32, "1.25 eV": 26, "1.5 eV": 24, "2 eV": 16, "3 eV": 8.7, "5 eV": 5.4}, "plasmonic_quality_−ε1/ε2_at_633_nm": 0.32, "colour_CIELAB": {"L*": 79, "a*": -2, "b*": 9, "C*": 9}, "sunlight_absorbed_by_an_opaque_piece_percent": 40, "daylight_through_a_10_nm_film_percent": 31, "width_of_hyperbolic_range_eV": 0.0, "absorption_of_a_small_sphere_in_water_um2_per_um3": {"400 to 700 nm": 22, "700 to 1350 nm": 6.0}, "mean_interband_ε2_from_800_to_2500_nm": 38}, "structure": {"cell": {"a": 5.238, "b": 5.608, "c": 7.283}, "sites": [["Ca", "4e", 0, 0.25, 0.6338], ["Ir", "4a", 0, 0, 0], ["Zn", "4c", 0.25, 0.25, 0.25]], "relaxed_in": "r²SCAN", "starting_structure": "a calculated one from the Alexandria database"}, "ground_state": {"method": "r²SCAN", "program": "dft", "energy_above_hull_meV_per_atom": 24, "magnetic_order": "none"}, "notes_on_the_results": {"notes": ["The free electrons' plasma energy is 3.76 eV (3.8 along a, 3.3 along b and 4.1 along c). The plasmon is given for light polarised along c, where the crystal conducts best. That polarisation's ε₁ first rises through zero at 6.31 eV, but with an ε₂ of 3.7 that is too damped to count as a plasmon. With such a loss a zero counts only if its width is under a fifth of its energy, and this one's width is 3.47 eV. The lowest zero that is sharp, or has little loss, is the plasmon at 11.81 eV.", "For light polarised along c, the ε₂ of the transitions between bands is already over 1 at 0.3 eV, the lowest energy that is looked at, so no onset is given. A clear window, in which it stays under 1 just above the plasmon, is looked for only where the plasmon lies under 5 eV.", "At 633 nm, by axis, ε is 2.2 + 11i along a, −11 + 16i along b and −8.0 + 24i along c. Depending on the polarisation, it reflects 40% along a, 66% along b and 63% along c, a contrast of 26 points.", "The absorption of a small sphere of it in water has no strong, clear peak between 0.5 and 5 eV, but rises to 83 μm² per μm³ by 5 eV. The sphere's plasmon needs ε₁ near −3.5 and a small ε₂.", "From 1.82 eV to 3.95 eV, ε₁ is negative for one polarisation and positive for another, and that is the widest of several such stretches. But to count as hyperbolic it has to be larger in size than ε₂ in both, and no such range is 0.05 eV wide. Within that stretch it comes nearest at 3.15 eV, where ε is 2.2 + 9.8i along a, 2.9 + 8.0i along b and −3.2 + 9.0i along c."]}, "run_times": {"this_property": ["r²SCAN single point with independent-particle optics (6 atoms, 576 k-points, 288-point k-mesh for the optics, 92 bands, k·p interpolation between the k-points): 59 s on 4 vCPUs (AMD EPYC)."]}}